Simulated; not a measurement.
{"formula": "Sc6SiAs2Se3", "space_group": "C2/m", "property": "electric field gradients and quadrupole couplings", "method": {"name": "r²SCAN", "program": "dft", "known_error": "In our tests on 74 crystals, 83 quadrupole couplings of various elements lay typically 10% from the measured ones, and within 25% four times in five, though small ones can be far off."}, "notes": ["The gradients are for atoms at rest. Vzz is the tensor's principal value of largest size. A coupling is the size of eQVzz/h, for the isotope's tabulated quadrupole moment Q (Stone, IAEA, INDC(NDS)-0833, 2021). A site's number counts its element's sites in the structure's order."], "caution": "Some of these results are doubtful; see the notes after them.", "values": {"sites": {"Sc1": {"Vzz_1e21_V_per_m2": -1.06, "asymmetry": 0.17, "isotope": "45Sc", "quadrupole_coupling_size_MHz": 5.65, "highest_NQR_line_MHz": 1.21}, "Sc2": {"Vzz_1e21_V_per_m2": 0.16, "asymmetry": 0.21, "isotope": "45Sc", "quadrupole_coupling_size_MHz": 0.842, "highest_NQR_line_MHz": 0.18}, "Sc3": {"Vzz_1e21_V_per_m2": 0.99, "asymmetry": 0.34, "isotope": "45Sc", "quadrupole_coupling_size_MHz": 5.26, "highest_NQR_line_MHz": 1.11}, "Si": {"Vzz_1e21_V_per_m2": -0.27, "asymmetry": 0.87}, "As": {"Vzz_1e21_V_per_m2": 0.28, "asymmetry": 0.49, "Vzz_axis": "at 51° to its shortest bond (to Sc)", "isotope": "75As", "quadrupole_coupling_size_MHz": 2.09, "highest_NQR_line_MHz": 1.09}, "Se1": {"Vzz_1e21_V_per_m2": 0.37, "asymmetry": 0.53}, "Se2": {"Vzz_1e21_V_per_m2": null}}}, "structure": {"cell": {"a": 16.918, "b": 3.86, "c": 7.772, "beta": 103.74}, "sites": [["Sc", "4i", 0.161, 0, 0.0874], ["Sc", "4i", 0.1695, 0, 0.5758], ["Sc", "4i", 0.4982, 0, 0.7615], ["Si", "2a", 0, 0, 0], ["As", "4i", 0.3332, 0, 0.6664], ["Se", "2c", 0, 0, 0.5], ["Se", "4i", 0.332, 0, 0.1675]], "relaxed_in": "r²SCAN", "starting_structure": "a calculated one from the Alexandria database"}, "ground_state": {"method": "r²SCAN", "program": "dft", "energy_above_hull_meV_per_atom": 6, "magnetic_order": "none"}, "notes_on_the_results": {"notes": ["In 10²¹ V/m², Vzz comes out as −0.11 (asymmetry 0.44) at Se2. That isn't given as a value, since it changes much with the k-points.", "At As, a coarser mesh of k-points changes the gradient by 15%.", "By Löwdin's projections, As's p orbital along the axis of Vzz holds 1.41 electrons, and the two across it 1.38 each on average. These counts move charge from anions to cations, so they compare only between sites with like neighbours, and to about 0.03 electron. In our tests an imbalance of under 0.2 electron followed the gradient poorly.", "At Sc1, Sc2, Sc3, Si and Se1, a coarser mesh of k-points may change the gradient by up to a quarter, or by 0.04 × 10²¹ V/m² where it is small.", "Where the asymmetry is near 1, Vzz's sign and axis say little."]}, "run_times": {"this_property": ["r²SCAN single point with electric field gradients, 2 runs (12 atoms): 15 s (405 k-points) and 28 s (864 k-points) on 16 vCPUs (AMD EPYC).", "r²SCAN single point (12 atoms, 405 k-points): 22 s on 16 vCPUs (AMD EPYC).", "Together these used 17 vCPU-minutes."]}}